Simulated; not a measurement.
{"film": "Ni", "face": "Ni(111)", "precursor": "NiCp2", "co_reactants": ["N2O"], "abbreviations": {"CpH": "cyclopentadiene, C5H6", "Cp": "cyclopentadienyl, C5H5"}, "about": "A calculated cycle of thermal atomic layer deposition (ALD), in growth on one face of the film itself, so it says nothing of nucleation on another material. Its values are calculated, and use a measurement only where they say so. The precursor and the process may never have been tried, and volatility wasn't calculated. * marks an adsorbed species, (g) a gas and (s) a solid. Formulas show which atoms are joined, and no multiple bonds.", "caveat": "In rev-vdW-DF2's tests of this slab with Cl, CO and an adatom, a finer k-mesh than the energies' moved an energy of adsorption by up to 0.01 eV (0.8%), a wider cell (where the site was the same) by 0.007 eV (0.4%), and more held layers by 0.01 eV (0.6%), where the percentages are of those energies' mean size. r²SCAN+rVV10 makes the clean slab a stronger magnet than rev-vdW-DF2 does (0.81 μB an atom against 0.65), and can stand apart on it: counted from CH₄ and H₂, it puts a C atom 0.48 eV higher, against at most 0.13 on the pure metals without spin.", "series": ["Thermal ALD on Ni(111) with N2O, in which the metal's precursor changes", "Thermal ALD on Ni(111) from NiCp2, in which the co-reactant changes", "Thermal ALD from NiCp2 and N2O, in which the film or its face changes"], "conditions": "NiCp2 at 10 Pa for 2 s, then N2O at 100 Pa for 10 s, each followed by 5 s in vacuum.", "method": {"slab": "The slab was cut from the crystal at rev-vdW-DF2's lattice (a = 3.497 Å), and is 6.1 Å thick, with its lowest 50% of atoms held. It's a magnet in rev-vdW-DF2, with up to 0.7 μB on an atom, and the learned potentials that proposed its structures take no spin.", "dft": "Plane-wave PAW DFT in our DFT code. Each adsorbed fragment and each step was calculated alone on a slab about 11 to 14 Å wide. Learned potentials proposed poses and paths, and rev-vdW-DF2 gave the structures and the adsorbates' harmonic vibrations. r²SCAN+rVV10, optB88-vdW and RPBE are single points on those. optB88-vdW is close kin to rev-vdW-DF2, so their agreement shows little. RPBE has no dispersion, and can leave a molecule unbound on those structures, which acts as a false barrier to its landing, so its kinetics means little for bulky precursors.", "network": "The steps were listed by rule: the loss of each ligand, the scissions of small fragments, chosen transfers of H and of ligands, and the ways to volatile products. A step outside that list may be faster. A metal complex or silane that any of our cycles doses is taken only in the pose in which it lands, even where a step makes it on the face. Some have a form that is lower by 0.2 to about 2 eV, so such a step can be far too slow. A larger ligand breaks down only by the one or two routes that a rough search with the learned potential PET-MAD found easiest, and takes H in one order. That choice matters: for one Ru precursor, adding other cycles' carbon fragments cut the growth 7 to 600 times, and the precursor's own deposition thousands of times.", "rates": "Harmonic transition-state theory, on the adsorbates' own modes less a saddle's lowest, with those under 50 cm⁻¹ raised to that, and ideal gases with their full entropy. There's no tunnelling, and equivalent paths count once. Diffusion and a molecule's landing in its adsorbed state are assumed to have no barrier. An atom joins or leaves a solid, with no barrier, as a bare adatom. On a flat face a lone one usually lies well above the solid, so the last ligand may leave more easily at a real step or island. A metal atom can also do so with one of the face's O, as at a kink, and in a further run with one halogen. Either can give etching, which may or may not be real. Where DFT's layers of a compound film's own elements, or of Al or Zn, gather into islands, atoms also pass straight between those and the solids, which can speed etching as well as growth, though a step's values are a lone adatom's. Other atoms first have to leave theirs.", "simulation": "Our own mean-field rate equations, with 15 sites a nm² and nothing fitted to measurements, ran from the clean face for up to 100 cycles. Residues can go on building up for thousands, so even a growth that isn't marked as still changing may later fall, or stop. By-products never return, one with a metal, Si or B but no C or H leaves no faster than its vapour pressure in that functional allows (where it isn't also a reactant, and the calculated solids and 100 Pa of O2 can make it up; RPBE's is often many powers of ten above the others', and can give false etching), and the face keeps its structure. In a cycle, residues stay on top and block the face, and a solid that their chemical potentials favour is only noted. The precursor was also run by itself, on the steps that all its cycles on this face share, and once more with its metal's carbides, nitrides, oxides and phosphides free to grow and one atomic layer of the film within reach. Any carbon of its own can also become graphite, with no barrier, in a third such run, and in no other. In those three its own O, and its N except on a nitride, are crowded as its other fragments are. No other solid has a surface of its own, so the model can miss the growth of an oxide that ends a real window. The cycles ended sooner only where they repeated exactly, or were very slow to integrate. Any others are marked as still changing if their deposit varied by over 5% plus 0.005 atoms a nm² in the last 30, unless they swing. A swing's mean can depend on the time steps. Bare foreign adatoms that are under 1e-20 a site name no solid, unless the face also holds islands of them, or bare carbon chains.", "crowding": "A fragment's binding weakens as in DFT's layers of it, or of one with the same two or more atoms other than H, and steeply beyond the densest, which a small cell can make too sharp for a large ligand. Any other, and NH3, is raised by the layer's spreading pressure times its van der Waals footprint, and if it's volatile by at most its binding. Any attraction in DFT's layers is left out, unless single atoms gather into islands. A gas with a calculated vapour pressure counts as volatile above 1e-4 Pa, a sharp switch that can itself start or stop the growth. Only this cycle's own layers lend their curves, so another cycle on this face may crowd the same fragment differently. A molecule that may lie on top of the layer takes almost no room, so one that evaporates slowly can pile up past a layer. A metal complex's saddle is raised as its reactants are, and any other by the mean of its two sides. There are no hydrogen bonds between unlike species, so NH3 and H2O are hindered too much. In 5678 of our rev-vdW-DF2 calculations of a fragment or a saddle in a layer of another, made after this rule was chosen, the mean rise was 0.52 eV, and 0.80 eV by this rule, whose mean error was 0.50 eV (77% of the rises' mean size). 40% of those layers were of O, CO, Cl or F, and 75% on pure metals. A full layer can jam, since a step's products need their whole size in it, which can give a false lack of growth. Growth can be very sensitive to those sizes: making one residue 7% smaller cut one cycle's a hundredfold, and giving fragments that differ only in H their own sizes, in place of one, moved some onsets by over 200 K, in several functionals alike. The model also assumes that H crowds only H, that bare metal atoms crowd only each other, that a co-reactant's own O, N, halogen, Si, B, Al or Zn species crowd only each other (but for O beside a halide or oxide precursor), and that all the rest crowd each other. In DFT's layers those groups do crowd each other. The assumption stands in for a real layer's defects and for reactions on top of it, so the groups' amounts can add up to more than a real face holds. One further run has a single group. Where a layer was calculated in two cells, and its lone fragment binds more strongly in the wider one than in the narrower, that gain is left out, as is any smaller repulsion."}, "checks_against_measurements": ["This model missed our pass mark against published processes (70% of each outcome right, and temperatures within 50 K, better than guessing their median and 75% in order). So did an earlier version, whose cases guided its changes. It ran at its own doses, on flat faces, and is fitted to no case, but wasn't built blind to any. Growth counted, self-limited or not, at any temperature that the paper tried, unless one foreign solid stayed favoured. The figures are rev-vdW-DF2's. Its new cases are too few for a pass. Of 6 processes that grew the metal, it grew it in 3, but all of those are just old cases with one more dose. In 6 that grew an oxide or a nitride, it grew no metal, but nothing else either. For 7 precursors, its temperatures of decomposition were a mean 219 K from the published ones (42% of the absolute temperature; +162 K with its sign), or 120 K (23%; +40 K) if their carbon can become graphite, against 85 K for guessing their median. Many of the published ones are only upper bounds, and one is disputed. On the old cases, which are no test of the changes, it grew the metal in 19 of the 24 that did (RPBE in 4, and rev-vdW-DF2 in 2 if every adsorbate crowds every other), and wrongly in 3 of the 11 that didn't. It was off by 78 K (16%; +58 K) in 18 lowest reported temperatures of growth, against 47 K for guessing, and by 267 K (50%; +255 K) in 8 of decomposition, or 126 K (24%; +37 K) with graphite, against 86 K. Temperatures outside 50 to 650 °C count as those ends, and without graphite 9 of the 15 precursors didn't decompose below 650 °C. Most of the processes that grew the metal burn the ligands of Ru, Rh or Ir, and none confirms the model's growth from a chloride, or of a silicide or an aluminide.", "The model also missed our pass mark on published processes for Co, Cu, Ni, Pt, W and four nitrides, with no silicide or aluminide among them. They were listed beforehand, but the model was then changed after runs on closely related cycles, and a few weren't calculated. In rev-vdW-DF2 it grew the metal in 13 of 15 that did (7 if every adsorbate crowds every other, and 4 in RPBE), though two of those were only a Cu precursor's own decomposition. The count stayed at 13 until more of nitrogen's steps were added, which made it 14, but that came after these results had been seen, so the gain is no test. It grew the metal in just 2 of 12 more that had been set aside as poorer tests. It grew a conducting nitride in 2 of 10 that did, and only from 450 °C. Of 28 that gave an oxide, another nitride or nothing, it wrongly grew the conductor in 11 (4 with that crowding), and nothing in 14. With O₂ or O₃ as the only co-reactant, all 12 processes of Co, Cu, Ni and W really gave oxides, but it gave the metal in 7. It was off by a mean 122 K (23% of the absolute temperature; +89 K with its sign) in 11 lowest reported temperatures of growth, most of all on the nitrides, against 79 K for guessing their median. In 11 temperatures of decomposition, many only bounds and none on Cu or Ni, it was off by 264 K (51%; +264 K), or 135 K (26%; +84 K) with graphite, against 66 K. Those figures count as 650 °C the 2 that didn't grow below that, and the 7 that didn't decompose (1 with graphite).", "Against the tabulated enthalpies of 26 whole reactions of 12 precursors (halides, carbonyls and RuO₄), for each molecule of precursor, the mean absolute error was 1.57 eV (47% of the mean size) in rev-vdW-DF2, 1.59 (47%) in r²SCAN+rVV10, 1.94 (57%) in optB88-vdW and 1.76 (52%) in RPBE. Every one was too far uphill in every method, so the methods' spread doesn't show this error. VASP repeated three of them in all but RPBE, and was a further 0.05 to 0.36 eV uphill (2% to 13% of the error). In rev-vdW-DF2, 93 differences between them of over 0.3 eV (5.1 on average) were 15% off, and 95% had the right sign. So rev-vdW-DF2 missed our pass mark (0.5 eV and 15%). For 3 that burn two precursors' ligands, the mean absolute error was 5.53 eV (8.9% of the mean size) in rev-vdW-DF2, 4.46 (7.1%) in r²SCAN+rVV10, 5.67 (9.1%) in optB88-vdW and 4.88 (7.8%) in RPBE. So rev-vdW-DF2 missed our pass mark (the same).", "Against 15 barriers of small molecules on Ru, Rh, Ir and NiAl, derived from measurements (three are those of functionals that match molecular beams, one of them RPBE), the mean absolute error was 0.41 eV (46% of the mean size) in rev-vdW-DF2, 0.50 (55%) in r²SCAN+rVV10, 0.35 (39%) in optB88-vdW and 0.16 (18%) in RPBE. On average rev-vdW-DF2 put the 7 from the gas 0.56 eV (77%) too low, the 5 splittings on the surface 0.29 eV (31%) too low and the 3 recombinations 0.28 eV (22%) too high. In rev-vdW-DF2, 29 differences between them of over 0.2 eV (0.87 on average) were 58% off, and 86% had the right sign. So rev-vdW-DF2 missed our pass mark (0.2 eV and 25%, with differences under 50% off and 85% right in sign). RPBE met it. Trends between faces are barely tested. No measured case had a halogen, a precursor or a large ligand, or was on Mo or a silicide.", "Against 9 binding energies of H, O and small molecules on Ru, Rh and Ir, derived from measurements, the mean absolute error was 0.33 eV (29% of the mean size) in rev-vdW-DF2, 0.49 (43%) in r²SCAN+rVV10, 0.33 (29%) in optB88-vdW and 0.29 (25%) in RPBE. In rev-vdW-DF2, all of them were too strong. RPBE's error is mostly that of NH₃ and two alkanes, which it binds too weakly or not at all. In rev-vdW-DF2, 7 differences between them of over 0.2 eV (0.61 on average) were 25% off, and 100% had the right sign. So rev-vdW-DF2 missed our pass mark (0.2 eV and 25%, with differences under 50% off and 85% right in sign). Trends between faces are barely tested. No measured case had a halogen, a precursor or a large ligand, or was on Mo or a compound."], "this_network": {"fragments": 90, "steps": {"with a saddle": 149, "with no saddle on their lowest proposed path": 1, "with an estimated top": 4}, "layers": 18}, "how_steps_are_given": "Each functional's list is the reaction energy and the barrier (electronic, in eV), and log10 of the rate constant per second at 200, 300 and 400 °C. All are for the bare face, and count from reactants that lie apart, so crowding changes them. A rate is the constant times each reactant's coverage, and a landing's is for one site at its dose's pressure. The bonds and the prefactor are rev-vdW-DF2's, and the prefactor goes with the electronic barrier at 300 °C. The lists of fastest steps rank only scissions, chosen transfers and desorption, and not additions or most other reverse steps, which may be faster.", "cycle": {"simulation": "rev-vdW-DF2's at 350 °C", "outcome": "self-limited growth", "its last cycle's balance for each Ni atom, to two figures, without traces but with side reactions, which an endless supply of gas can make huge": "NiCp2(g) + 16 N2O(g) → Ni(s) + 5.7 CO2(g) + 0.39 HCN(g) + 3.9 CO(g) + 4.7 H2(g) + 15 N2(g) + 0.39 NO(g) + 0.093 H2O(g)", "route": "One closed route along that cycle's net flows, for one unit of Ni. Others run beside it, so its net reaction needn't be the balance.", "net": {"reaction": "NiCp2(g) + 20 N2O(g) → Ni(s) + 10 CO2(g) + 5 H2(g) + 20 N2(g)", "electronic energy, and free energy at 200, 300 and 400 °C with each gas at 1 bar, in eV": {"rev-vdW-DF2": [-47.12, -58.13, -60.07, -62.07], "r²SCAN+rVV10": [-48.76, -59.77, -61.72, -63.71], "optB88-vdW": [-49.1, -60.11, -62.05, -64.04], "RPBE": [-48.87, -59.88, -61.83, -63.82]}, "agreement": "The functionals agree on the sign at 300 °C, where they differ by up to 1.98 eV, or 3% of its mean size.", "by_other_methods": {"about": "Enthalpy at 298 K, partly from measurement. The gases and the solid's free atoms are in each method, in Gaussians, with rev-vdW-DF2's vibrations. The atoms condense by their elements' measured enthalpies of sublimation (CRC Handbook, 2000), and a compound forms from its elements in rev-vdW-DF2. It has no spin–orbit coupling, whose lowering of a heavy atom would put deposition further downhill. No rate or simulation uses it. Against the tabulated enthalpies of 12 reductions of gaseous halides and oxides by H₂, the mean absolute error was 0.46 eV (20% of the mean size) in ωB97M-V, 0.55 (23%) in ωB97M(2) and 0.35 (15%) in CCSD(T). So ωB97M-V missed our pass mark (0.5 eV and 15%). On the 26 reactions by which the slabs' methods were checked, the mean absolute error was 0.72 eV (21% of the mean size) in ωB97M-V, 0.85 (25%) in ωB97M(2) and 0.32 (9.4%) in CCSD(T). On the 3 that burn ligands, the mean absolute error was 1.68 eV (2.7% of the mean size) in ωB97M-V, 1.68 (2.7%) in ωB97M(2) and 0.32 (2.1%) in CCSD(T) (on the 1 that gave a value). No scored case had Rh or Ir. The double hybrid ωB97M(2) can break down on Ni and Co complexes: it gives 4.0 eV for Ni(CO)4 → Ni + 4 CO, over twice CCSD(T)'s 1.9. No scored case had Co.", "enthalpy_at_25_°C_eV": {"CCSD(T)": -61.38, "ωB97M-V": -61.79, "ωB97M(2)": -60.41}}}, "doses": [{"dose": "NiCp2", "sum": "NiCp2(g) → Ni(s) + 2 CCHCCHC* + 3 H2(g)", "steps": [{"step": "NiCp2(g) → NiCp2*", "rev-vdW-DF2": [-1.74, 0.0, 3.8, 3.7, 3.7], "r²SCAN+rVV10": [-1.64, 0.0, 3.8, 3.7, 3.7], "optB88-vdW": [-1.64, 0.0, 3.8, 3.7, 3.7], "RPBE": [0.05, 0.05, -1.2, -1.0, -0.8]}, {"step": "NiCp2* + O* → Ni(Cp)* + cyclo[CH(O)CHCHCHCH]*", "note": "Its top isn't a converged saddle, but is held where a learned potential's was.", "rev-vdW-DF2": [-0.73, 0.3, 9.1, 9.6, 10.0], "r²SCAN+rVV10": [-0.73, 0.3, 9.2, 9.7, 10.1], "optB88-vdW": [-0.79, 0.28, 9.3, 9.8, 10.2], "RPBE": [-0.46, 0.3, 9.1, 9.7, 10.1], "log10_prefactor": 12.3}, {"step": "Ni(Cp)* → Ni* + (Cp)*", "rev-vdW-DF2": [0.13, 0.41, 8.2, 8.8, 9.2], "r²SCAN+rVV10": [0.18, 0.49, 7.2, 8.0, 8.6], "optB88-vdW": [0.22, 0.5, 7.1, 7.9, 8.5], "RPBE": [0.79, 1.14, 0.3, 2.3, 3.7], "bonds_at_the_saddle": "Ni–C 2.63 Å", "log10_prefactor": 12.3}, {"step": "cyclo[CH(O)CHCHCHCH]* → (Cp)* + O*", "rev-vdW-DF2": [-1.08, 0.41, 9.2, 10.0, 10.5], "r²SCAN+rVV10": [-1.06, 0.46, 8.8, 9.6, 10.2], "optB88-vdW": [-1.05, 0.41, 9.2, 10.0, 10.5], "RPBE": [-1.07, 0.48, 8.6, 9.4, 10.0], "bonds_at_the_saddle": "O–C 1.86 Å", "log10_prefactor": 13.6}, {"step": "(Cp)* → CHCHCHCHCH*", "times": "2", "rev-vdW-DF2": [0.52, 0.9, 3.6, 5.2, 6.3], "r²SCAN+rVV10": [0.49, 0.91, 3.6, 5.1, 6.3], "optB88-vdW": [0.61, 0.97, 2.9, 4.6, 5.8], "RPBE": [0.7, 1.02, 2.4, 4.2, 5.4], "bonds_at_the_saddle": "C–C 2.04 Å", "log10_prefactor": 13.2}, {"step": "CHCHCHCHCH* → CHCHCCHCH* + H*", "times": "2", "rev-vdW-DF2": [-0.2, 0.35, 10.6, 11.0, 11.4], "r²SCAN+rVV10": [-0.29, 0.24, 11.8, 12.1, 12.2], "optB88-vdW": [-0.19, 0.39, 10.2, 10.7, 11.1], "RPBE": [-0.16, 0.39, 10.1, 10.7, 11.1], "bonds_at_the_saddle": "C–H 1.65 Å", "log10_prefactor": 14.1}, {"step": "CHCHCCHCH* → CHCHCCHC* + H*", "times": "2", "rev-vdW-DF2": [0.1, 0.72, 6.6, 7.8, 8.6], "r²SCAN+rVV10": [0.14, 0.75, 6.3, 7.5, 8.4], "optB88-vdW": [0.15, 0.77, 6.0, 7.3, 8.2], "RPBE": [0.17, 0.8, 5.7, 7.0, 7.9], "bonds_at_the_saddle": "C–H 1.79 Å", "log10_prefactor": 14.1}, {"step": "CHCHCCHC* → CCHCCHC* + H*", "times": "2", "rev-vdW-DF2": [0.12, 0.75, 6.4, 7.6, 8.4], "r²SCAN+rVV10": [0.19, 0.8, 5.8, 7.1, 8.0], "optB88-vdW": [0.17, 0.81, 5.8, 7.1, 8.0], "RPBE": [0.2, 0.84, 5.4, 6.8, 7.8], "bonds_at_the_saddle": "C–H 1.80 Å", "log10_prefactor": 14.2}, {"step": "2 H* → H2*, with no saddle by assumption", "times": "3", "note": "Many starts of H2* fell apart as they relaxed on the learned potential PET-MAD, so the simulation lets it split and rejoin with no saddle, beside any path that has one. DFT didn't test that.", "reaction_energy_eV": {"rev-vdW-DF2": 0.82, "r²SCAN+rVV10": 0.85, "optB88-vdW": 0.79, "RPBE": 0.76}}, {"step": "H2* → H2(g)", "times": "3", "rev-vdW-DF2": [0.26, 0.26, 11.8, 12.2, 12.4], "r²SCAN+rVV10": [0.35, 0.35, 10.9, 11.4, 11.7], "optB88-vdW": [0.2, 0.2, 12.5, 12.7, 12.9], "RPBE": [0.0, 0.0, 13.0, 13.1, 13.1], "log10_prefactor": 14.4}, {"step": "Ni* → Ni(s)", "reaction_energy_eV": {"rev-vdW-DF2": -1.17, "r²SCAN+rVV10": -1.26, "optB88-vdW": -1.11, "RPBE": -1.05}}]}, {"dose": "N2O", "sum": "2 CCHCCHC* + 20 N2O(g) → 10 CO2(g) + 2 H2(g) + 20 N2(g)", "steps": [{"step": "CCHCCHC* → CCHC* + CHC*", "times": "2", "rev-vdW-DF2": [0.48, 1.47, -1.6, 1.1, 3.0], "r²SCAN+rVV10": [0.52, 1.54, -2.3, 0.5, 2.5], "optB88-vdW": [0.52, 1.48, -1.6, 1.1, 2.9], "RPBE": [0.51, 1.53, -2.2, 0.6, 2.6], "bonds_at_the_saddle": "C–C 2.15 Å", "log10_prefactor": 14.0}, {"step": "N2O(g) → N2O*", "times": "20", "rev-vdW-DF2": [-0.61, 0.0, 5.1, 5.0, 5.0], "r²SCAN+rVV10": [-0.96, 0.0, 5.1, 5.0, 5.0], "optB88-vdW": [-0.61, 0.0, 5.1, 5.0, 5.0], "RPBE": [0.42, 0.42, -3.0, -2.2, -1.6]}, {"step": "CCHC* → CHC* + C*", "times": "2", "rev-vdW-DF2": [0.23, 1.26, 0.3, 2.6, 4.2], "r²SCAN+rVV10": [0.21, 1.19, 1.1, 3.3, 4.8], "optB88-vdW": [0.25, 1.28, 0.1, 2.5, 4.1], "RPBE": [0.34, 1.33, -0.3, 2.1, 3.8], "bonds_at_the_saddle": "C–C 2.03 Å", "log10_prefactor": 13.8}, {"step": "N2O* → N2* + O*", "times": "20", "rev-vdW-DF2": [-2.68, 0.09, 11.8, 11.9, 12.1], "r²SCAN+rVV10": [-2.68, 0.01, 12.6, 12.6, 12.6], "optB88-vdW": [-2.78, 0.08, 11.9, 12.0, 12.1], "RPBE": [-2.91, 0.12, 11.4, 11.6, 11.8], "bonds_at_the_saddle": "N–O 1.41 Å", "log10_prefactor": 12.7}, {"step": "N2* → N2(g)", "times": "20", "rev-vdW-DF2": [0.53, 0.53, 10.0, 10.9, 11.4], "r²SCAN+rVV10": [0.59, 0.59, 9.5, 10.4, 11.0], "optB88-vdW": [0.53, 0.53, 10.0, 10.9, 11.4], "RPBE": [0.09, 0.09, 13.0, 13.1, 13.1], "log10_prefactor": 15.6}, {"step": "C* + O* → CO*", "times": "2", "rev-vdW-DF2": [-1.17, 1.65, -4.0, -1.0, 1.2], "r²SCAN+rVV10": [-1.05, 1.74, -5.0, -1.8, 0.5], "optB88-vdW": [-1.19, 1.65, -4.0, -1.0, 1.2], "RPBE": [-1.51, 1.6, -3.4, -0.5, 1.6], "bonds_at_the_saddle": "C–O 1.83 Å", "log10_prefactor": 13.6}, {"step": "2 CHC* → CCHCHC*", "times": "4", "rev-vdW-DF2": [-0.29, 1.1, 1.1, 3.2, 4.6], "r²SCAN+rVV10": [-0.21, 1.11, 1.0, 3.1, 4.5], "optB88-vdW": [-0.34, 1.11, 1.0, 3.1, 4.6], "RPBE": [-0.37, 1.12, 0.9, 3.0, 4.5], "bonds_at_the_saddle": "C–C 1.98 Å", "log10_prefactor": 12.8}, {"step": "CCHCHC* + O* → CCHCHCO*", "times": "4", "rev-vdW-DF2": [0.28, 1.37, -0.8, 1.7, 3.5], "r²SCAN+rVV10": [0.48, 1.5, -2.2, 0.6, 2.5], "optB88-vdW": [0.19, 1.31, -0.2, 2.2, 3.9], "RPBE": [0.02, 1.25, 0.4, 2.7, 4.3], "bonds_at_the_saddle": "C–O 1.85 Å", "log10_prefactor": 13.7}, {"step": "CCHCHCO* → CHCHC* + CO*", "times": "4", "rev-vdW-DF2": [-0.67, 0.52, 8.0, 8.9, 9.5], "r²SCAN+rVV10": [-0.59, 0.46, 8.5, 9.4, 10.0], "optB88-vdW": [-0.57, 0.63, 6.8, 7.9, 8.7], "RPBE": [-0.63, 0.53, 7.8, 8.7, 9.4], "bonds_at_the_saddle": "C–C 1.81 Å", "log10_prefactor": 13.4}, {"step": "CHCHC* → CHC* + CH*", "times": "4", "rev-vdW-DF2": [-0.06, 0.92, 3.9, 5.5, 6.7], "r²SCAN+rVV10": [-0.06, 0.89, 4.2, 5.8, 6.9], "optB88-vdW": [-0.04, 0.97, 3.3, 5.1, 6.3], "RPBE": [-0.03, 0.97, 3.3, 5.1, 6.3], "bonds_at_the_saddle": "C–C 2.00 Å", "log10_prefactor": 13.6}, {"step": "CH* + O* → HCO*", "times": "4", "rev-vdW-DF2": [0.52, 1.46, -2.2, 0.5, 2.4], "r²SCAN+rVV10": [0.6, 1.5, -2.7, 0.2, 2.1], "optB88-vdW": [0.49, 1.47, -2.3, 0.4, 2.4], "RPBE": [0.38, 1.47, -2.3, 0.5, 2.4], "bonds_at_the_saddle": "C–O 1.78 Å", "log10_prefactor": 13.4}, {"step": "HCO* → CO* + H*", "times": "4", "rev-vdW-DF2": [-1.26, 0.21, 11.3, 11.7, 11.9], "r²SCAN+rVV10": [-1.22, 0.16, 11.8, 12.1, 12.2], "optB88-vdW": [-1.21, 0.25, 10.9, 11.3, 11.6], "RPBE": [-1.31, 0.22, 11.2, 11.6, 11.8], "bonds_at_the_saddle": "C–H 1.17 Å", "log10_prefactor": 13.5}, {"step": "CO* + O* → CO2*", "times": "10", "rev-vdW-DF2": [1.13, 1.62, -3.8, -0.8, 1.4], "r²SCAN+rVV10": [1.22, 1.52, -2.7, 0.1, 2.1], "optB88-vdW": [1.07, 1.62, -3.7, -0.7, 1.4], "RPBE": [0.49, 1.59, -3.4, -0.5, 1.6], "bonds_at_the_saddle": "O–C 1.59 Å", "log10_prefactor": 13.5}, {"step": "CO2* → CO2(g)", "times": "10", "rev-vdW-DF2": [0.15, 0.15, 12.5, 12.6, 12.7], "r²SCAN+rVV10": [0.22, 0.22, 11.8, 12.0, 12.2], "optB88-vdW": [0.21, 0.21, 11.9, 12.1, 12.3], "RPBE": [-0.08, 0.0, 13.0, 13.1, 13.1], "log10_prefactor": 14.0}, {"step": "2 H* → H2*, with no saddle by assumption", "times": "2", "values": "as above"}, {"step": "H2* → H2(g)", "times": "2", "values": "as above"}]}]}, "competing_reactions": {"fastest_steps_of_each_reactant_and_ligand": {"NiCp2*": [{"step": "NiCp2* + O* → Ni(Cp)* + cyclo[CH(O)CHCHCHCH]*", "values": "as above"}, {"step": "NiCp2* → Ni(Cp)* + (Cp)*", "note": "Its top isn't a converged saddle, but is held where a learned potential's was.", "rev-vdW-DF2": [-1.81, 0.5, 7.1, 7.9, 8.4], "r²SCAN+rVV10": [-1.78, 0.47, 7.4, 8.1, 8.7], "optB88-vdW": [-1.85, 0.55, 6.5, 7.4, 8.0], "RPBE": [-1.52, 0.67, 5.3, 6.4, 7.2], "log10_prefactor": 12.2}, {"step": "NiCp2* → Ni(cyclo[CCHCHCHCH])(Cp)* + H*", "rev-vdW-DF2": [-1.88, 0.82, 5.7, 7.0, 7.9], "r²SCAN+rVV10": [-1.97, 0.91, 4.8, 6.2, 7.3], "optB88-vdW": [-1.82, 0.93, 4.6, 6.1, 7.1], "RPBE": [-1.21, 1.05, 3.4, 5.0, 6.2], "bonds_at_the_saddle": "C–H 1.69 Å", "log10_prefactor": 14.2}, {"step": "NiCp2* → NiCp2(g)", "rev-vdW-DF2": [1.74, 1.74, -1.2, 2.0, 4.2], "r²SCAN+rVV10": [1.64, 1.64, 0.0, 2.9, 4.9], "optB88-vdW": [1.64, 1.64, -0.1, 2.9, 4.9], "RPBE": [-0.05, 0.0, 13.0, 13.1, 13.1], "log10_prefactor": 17.3}], "N2O*": [{"step": "N2O* → N2* + O*", "values": "as above"}, {"step": "N2O* → N2O(g)", "rev-vdW-DF2": [0.61, 0.61, 10.2, 11.3, 12.0], "r²SCAN+rVV10": [0.96, 0.96, 6.4, 8.2, 9.4], "optB88-vdW": [0.61, 0.61, 10.1, 11.2, 12.0], "RPBE": [-0.42, 0.0, 13.0, 13.1, 13.1], "log10_prefactor": 16.6}, {"step": "N2O* → NO* + N*", "rev-vdW-DF2": [-1.65, 0.34, 9.8, 10.4, 10.9], "r²SCAN+rVV10": [-1.28, 0.63, 6.8, 7.9, 8.7], "optB88-vdW": [-1.63, 0.37, 9.5, 10.2, 10.7], "RPBE": [-1.65, 0.28, 10.5, 11.0, 11.4], "bonds_at_the_saddle": "N–N 1.61 Å", "log10_prefactor": 13.4}], "(Cp)*": [{"step": "(Cp)* → CHCHCHCHCH*", "values": "as above"}, {"step": "(Cp)* → cyclo[CCHCHCHCH]* + H*", "rev-vdW-DF2": [0.67, 1.19, 2.2, 4.2, 5.6], "r²SCAN+rVV10": [0.68, 1.25, 1.6, 3.7, 5.1], "optB88-vdW": [0.72, 1.24, 1.6, 3.7, 5.2], "RPBE": [0.74, 1.28, 1.2, 3.4, 4.9], "bonds_at_the_saddle": "C–H 1.89 Å", "log10_prefactor": 14.7}, {"step": "(Cp)* + O* → cyclo[CCHCHCHCH]* + OH*", "rev-vdW-DF2": [0.9, 1.54, -1.9, 0.7, 2.5], "r²SCAN+rVV10": [0.72, 1.34, 0.2, 2.5, 4.0], "optB88-vdW": [0.9, 1.58, -2.4, 0.3, 2.2], "RPBE": [0.92, 1.59, -2.5, 0.2, 2.2], "bonds_at_the_saddle": "C–H 1.52 Å, H–O 1.18 Å", "log10_prefactor": 14.2}]}, "the_precursor_alone": {"about": "One dose and purge of the precursor on the clean face at 400 °C, in rev-vdW-DF2's simulation.", "gases_given_off_less_taken_up_per_nm2": {"H2(g)": 4.8, "NiCp2(g)": -1.7, "C2H2(g)": 0.012}, "left_on_each_nm2": {"CCHCHC*": 1.9, "CCHCCHC*": 0.88, "CCHC*": 0.85, "CHCCHC*": 0.72}, "one_of_its_routes": "NiCp2(g) → Ni(s) + 2 CCHCCHC* + 3 H2(g)", "steps": [{"step": "NiCp2(g) → NiCp2*", "values": "as above"}, {"step": "NiCp2* → Ni(Cp)* + (Cp)*", "values": "as above"}, {"step": "Ni(Cp)* → Ni* + (Cp)*", "values": "as above"}, {"step": "(Cp)* → CHCHCHCHCH*", "times": "2", "values": "as above"}, {"step": "CHCHCHCHCH* → CHCHCCHCH* + H*", "times": "2", "values": "as above"}, {"step": "CHCHCCHCH* → CHCHCCHC* + H*", "times": "2", "values": "as above"}, {"step": "CHCHCCHC* → CCHCCHC* + H*", "times": "2", "values": "as above"}, {"step": "2 H* → H2*, with no saddle by assumption", "times": "3", "values": "as above"}, {"step": "H2* → H2(g)", "times": "3", "values": "as above"}, {"step": "Ni* → Ni(s)", "values": "as above"}]}, "by_thermodynamics": {"about": "Each reactant's most favourable overall reaction by itself or with the film, whatever its rate, among the calculated solids and this network's gases, by rev-vdW-DF2's free energy at 300 °C.", "NiCp2": {"reaction": "NiCp2(g) → Ni(s) + 15/2 C(s) + 5/2 CH4(g)", "electronic energy, and free energy at 200, 300 and 400 °C with each gas at 1 bar, in eV": {"rev-vdW-DF2": [-5.53, -6.18, -6.31, -6.42], "r²SCAN+rVV10": [-5.37, -6.02, -6.15, -6.26], "optB88-vdW": [-5.64, -6.3, -6.43, -6.54], "RPBE": [-4.35, -5.0, -5.13, -5.24]}, "agreement": "The functionals agree on the sign at 300 °C, where they differ by up to 1.30 eV, or 22% of its mean size."}, "N2O": {"reaction": "Ni(s) + N2O(g) → NiO(s) + N2(g)", "electronic energy, and free energy at 200, 300 and 400 °C with each gas at 1 bar, in eV": {"rev-vdW-DF2": [-1.77, -1.77, -1.76, -1.76], "r²SCAN+rVV10": [-2.92, -2.92, -2.91, -2.91], "optB88-vdW": [-2.06, -2.06, -2.05, -2.05], "RPBE": [-1.43, -1.43, -1.42, -1.42]}, "agreement": "The functionals agree on the sign at 300 °C, where they differ by up to 1.49 eV, or 73% of its mean size."}}, "decomposition_in_the_gas": {"method": "Single points in Gaussian bases in our DFT code, on PBE0-D3(BJ) structures, for the single steps that a search with the learned potential OrbMol-v2 found likeliest. Saddles have transition-state theory's rates, and bonds that break without one a ceiling, from rejoining at every collision. The rates are for 10 Pa of the vapour in 100 Pa of N2, and are forward ones alone, so less is lost where the products rejoin. Surfaces, chains and routes of several steps aren't counted, and can be far faster. Against 5 measured rates of silanes' and aluminium alkyls' eliminations at high pressure, the rates were off by a mean factor of 18.1 in ωB97M-V, 19.8 in PBE0-D3(BJ) and 86.0 in r²SCAN-D4. As free-energy barriers, in ωB97M-V, 8 differences between them of over 0.2 eV (0.68 on average) were 29% off, and 100% had the right sign. So ωB97M-V missed our pass mark (tenfold, with differences under 50% off and 85% right in sign). No transition metal's rate was checked, nor the slowing at low pressure. These rates aren't in the simulation.", "NiCp2": {"fastest_at_400_°C": "NiCp2 → NiCp + Cp", "doubts": ["Some of these results are doubtful; see the notes after them."], "log10 of a ceiling on the calculated channels' forward rate per second at 200, 300 and 400 °C": {"ωB97M-V": [-16.3, -10.0, -5.5], "PBE0-D3(BJ)": [-17.3, -10.8, -6.2], "r²SCAN-D4": [-20.6, -13.5, -8.5], "ωB97M(2)": [-19.8, -12.8, -7.9], "CCSD(T)": [-20.6, -13.5, -8.5]}, "notes_on_the_results": {"doubts": ["ωB97M-V's energy of NiCp2 → NiCp + Cp is 38 kJ/mol below CCSD(T)'s 390 (both electronic), so the main value is unsure."]}}, "N2O": {"fastest_at_400_°C": "N2O → N2 + O", "doubts": ["Some of these results are doubtful; see the notes after them."], "log10 of a ceiling on the calculated channels' forward rate per second at 200, 300 and 400 °C": {"ωB97M-V": [-8.2, -5.2, -3.2], "PBE0-D3(BJ)": [-12.3, -8.5, -5.9], "r²SCAN-D4": [-14.2, -10.2, -7.3], "ωB97M(2)": [-8.5, -5.5, -3.4], "CCSD(T)": [-7.4, -4.6, -2.6]}, "notes_on_the_results": {"doubts": ["The fastest channel, N2O → N2 + O, needs a change of spin, so its real rate may be lower by many powers of ten."]}}}}, "simulated_growth": {"about": "Simulated every 25 °C. Growth is the metal's atoms a nm² in the last cycle, and counts from 0.15. It's unlimited, as in chemical vapour deposition, if it's over 30 or if a dose of the precursor by itself still deposits over a quarter as much after 200 to 1,900 s of it, on the shared steps, which lack any traps or routes that this cycle's add. That deposit may then still be changing, by tenfold or more. What one reactant deposits otherwise is named at about that share, and etching is a net loss of the metal. Such rates assume an endless supply of gas. Self-limited growth needn't be saturated, since the cycle may clear the residues that stop a reactant by itself. A window is where growth is self-limited, the metal's share of the deposit is within 9 at.% of the film's, the precursor doesn't go on depositing with its residues, and no foreign solid is named. One is named only if it's favoured at the end of every dose (in unlimited growth, of the precursor's), among the elements and the incomplete set of compounds, nearly all binary, that were calculated. The face also has to hold over one atom a nm² of each of its foreign elements, even if only in whole ligands, so a solid may be favoured within a window too. Of several, the one that gains most for each of its atoms is named, though another may be more stable. Where the cycles swing, and no solid passes that test in all of them, one that passes it in over half of them is named. All four functionals put every checked deposition from a halide, a carbonyl or RuO4 too far uphill, by about half of its enthalpy's mean size, so a lack of growth, or etching, may be false even where they agree.", "doubt": "With no Hubbard U, rev-vdW-DF2 forms NiO from its elements with a static energy of -1.50 eV, 40% less in size than r²SCAN+rVV10's -2.51, so it may miss an oxide. The precursor's carbon has no sink in the model's main runs, so any that stays shuts the face, and limits the growth by assumption. A lack of deposition by the precursor alone, or a window's upper end, is therefore no sign that it's stable. In the other limit, if its carbon can also become graphite with no barrier, which may be too easy, the precursor alone first goes on depositing at 275 °C in rev-vdW-DF2. Only bare C atoms and chains become graphite, so any other fragments can jam the face, and delay that by over 100 K.", "rev-vdW-DF2": {"outcomes": {"50 to 250 °C": "no growth of Ni, with solid C favoured", "275 to 650 °C": "self-limited growth"}, "°C": [100, 150, 200, 250, 300, 350, 400], "Ni in a cycle": [0, 0, 0, 0.0059, 2.0, 2.2, 2.5], "Ni from the precursor alone, with no sink for its carbon": [0, 0, 0, 0, 0, 0, 0], "Ni from the precursor alone, if its residues can form solids, and its carbon graphite, with no barrier": [0, 0, 0, 0, 2.0, 6.4, 100], "where_the_layer_swings_from_cycle_to_cycle_so_that_the_last_ones'_mean_is_given": "275 °C", "C left in broken ligands by its first dose": [15, 16, 16, 17, 17, 17, 17], "at_250_°C_where_the_cycles_give_no_growth": {"left_on_each_nm2": {"O*": 8.7, "CHCCHC*": 2.9, "CCHCCHC*": 0.95, "CCHC*": 0.35}, "most_limiting_step": "CHC* → C2* + H*, in the dose and purge of N2O. Its barrier on the bare face is 1.30 eV. Made ten times faster both ways, it raises the growth a few cycles later from 0.0059 to 0.14, the most of 40 tried that pile up no residue. Over the last 20 of 200 more cycles the mean growth is 0.088 with that haste, and 0.0059 without."}}, "r²SCAN+rVV10": {"outcomes": {"50 to 200 °C": "no growth of Ni, with solid C favoured", "225 to 250 °C": "self-limited growth, with solid C favoured", "275 to 650 °C": "self-limited growth"}, "°C": [100, 150, 200, 250, 300, 350, 400], "Ni in a cycle": [0, 0, 0, 1.8, 2.2, 2.5, 2.4], "Ni from the precursor alone, with no sink for its carbon": [0.0055, 0, 0, 0, 0, 0, 0], "Ni from the precursor alone, if its residues can form solids, and its carbon graphite, with no barrier": [0.0056, 0, 0, 1.1, 3.1, 33, 460], "earlier_cycles_that_did_grow_where_the_last_doesn't,_if_ten_or_more": {"100 °C": 12}, "C left in broken ligands by its first dose": [13, 16, 17, 17, 17, 17, 17], "at_200_°C_where_the_cycles_give_no_growth": {"left_on_each_nm2": {"O*": 9.5, "CCHCCHC*": 3.0, "CHCCHC*": 0.58}, "most_limiting_step": "CCHC* → CHC* + C*, in the dose and purge of N2O. Its barrier on the bare face is 1.19 eV. Made ten times faster both ways, it raises the growth a few cycles later from 0.00042 to 0.0025, the most of 36 tried that pile up no residue. Over the last 20 of 200 more cycles the mean growth is 0.0021 with that haste, and 0.00042 without."}}, "optB88-vdW": {"outcomes": {"50 to 250 °C": "no growth of Ni, with solid C favoured", "275 °C": "self-limited growth, with solid C favoured", "300 to 650 °C": "self-limited growth"}, "°C": [100, 150, 200, 250, 300, 350, 400], "Ni in a cycle": [0, 0, 0, 0.009, 2.0, 2.1, 2.5], "Ni from the precursor alone, with no sink for its carbon": [0, 0, 0, 0, 0, 0, 0], "Ni from the precursor alone, if its residues can form solids, and its carbon graphite, with no barrier": [0, 0, 0, 0, 1.9, 6.5, 92], "still_changing_in_the_last_cycle": "75 °C", "where_the_layer_swings_from_cycle_to_cycle_so_that_the_last_ones'_mean_is_given": "275 °C", "C left in broken ligands by its first dose": [14, 16, 16, 16, 16, 17, 17], "at_250_°C_where_the_cycles_give_no_growth": {"left_on_each_nm2": {"O*": 8.7, "CCHCCHC*": 2.0, "CHCCHC*": 1.6, "CCHC*": 0.32}, "most_limiting_step": "CHC* → C2* + H*, in the dose and purge of N2O. Its barrier on the bare face is 1.35 eV. Made ten times faster both ways, it raises the growth a few cycles later from 0.009 to 0.024, the most of 43 tried that pile up no residue. Over the last 20 of 200 more cycles the mean growth is 0.021 with that haste, and 0.0089 without."}}, "RPBE": {"outcomes": {"50 to 650 °C": "no growth of Ni"}, "°C": [100, 150, 200, 250, 300, 350, 400], "Ni in a cycle": [0, 0, 0, 0, 0, 0, 0], "Ni from the precursor alone, with no sink for its carbon": [0, 0, 0, 0, 0, 0, 0], "Ni from the precursor alone, if its residues can form solids, and its carbon graphite, with no barrier": [0, 0, 0, 0, 0, 0, 0], "C left in broken ligands by its first dose": [0, 0, 0, 0, 0, 0, 0], "at_400_°C_where_the_cycles_give_no_growth": {"left_on_each_nm2": {"O*": 4.7}, "most_limiting_step": "NiCp2* + O* → Ni(Cp)* + cyclo[CH(O)CHCHCHCH]*, in the dose and purge of NiCp2. Its barrier on the bare face is 0.30 eV. Made ten times faster both ways, it raises the growth a few cycles later from 0.0014 to 0.012, the most of 46 tried that pile up no residue. Over the last 20 of 200 more cycles the mean growth is 0.009 with that haste, and 0.0014 without."}}, "rev-vdW-DF2, if every adsorbate crowds every other": {"50 to 275 °C": "no growth of Ni, with solid C favoured", "300 to 325 °C": "self-limited growth, with solid C favoured", "350 to 650 °C": "self-limited growth"}}, "one_simulated_cycle": {"about": "Cycle 4 of rev-vdW-DF2's simulation at 350 °C, on each nm². Only the largest amounts are given.", "doses": [{"dose": "NiCp2", "gases_given_off_less_taken_up": {"H2(g)": 7.5, "CO(g)": 7.1, "NiCp2(g)": -2.2, "HCN(g)": 0.76, "CO2(g)": 0.52, "H2O(g)": 0.18, "CpH(g)": 0.0064}, "left_after_its_purge": {"CCHCCHC*": 1.3, "CCHCHC*": 0.75, "C2*": 0.67, "CHCCHC*": 0.49, "CCHC*": 0.35}}, {"dose": "N2O", "gases_given_off_less_taken_up": {"N2O(g)": -34, "N2(g)": 33, "CO2(g)": 12, "H2(g)": 2.7, "CO(g)": 1.4, "NO(g)": 0.84, "HCN(g)": 0.1}, "left_after_its_purge": {"O*": 8.3, "CN*": 0.75}}]}, "simulated_window_up_to_400_°C": {"rev-vdW-DF2": "275 to 400 °C", "r²SCAN+rVV10": "275 to 400 °C", "optB88-vdW": "300 to 400 °C", "RPBE": "none", "agreement": "The functionals disagree on whether there is one.", "rev-vdW-DF2, if every adsorbate crowds every other": "350 to 400 °C", "what the precursor's own deposition leaves of each window if its carbon can also become graphite with no barrier": {"rev-vdW-DF2": "none", "r²SCAN+rVV10": "none", "optB88-vdW": "none"}, "caveat": "Within rev-vdW-DF2's window, a long dose of the precursor by itself favours solid C. It might go on decomposing on that solid, which the model can't show, so a real window may end far lower.", "solids_within_a_cycle": "At 350 °C rev-vdW-DF2 favours solid C after NiCp2, by 1.00 eV an atom. The model keeps such atoms on top, for another dose to remove, so a real film may be less pure, or that solid.", "self-limited growth, without the window's other conditions": {"rev-vdW-DF2": "275 to 400 °C", "r²SCAN+rVV10": "225 to 400 °C", "optB88-vdW": "275 to 400 °C", "RPBE": "none"}}}